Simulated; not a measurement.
{"formula": "GeBr4", "space_group": "P2_1/c", "property": "Bader charges", "method": {"name": "r²SCAN+rVV10, with Bader's analysis of the density", "program": "our DFT code", "known_error": "In our tests on over 100 crystals, our DFT code's and VASP's mean charges of an element differed by 0.01 e in the median, and by about 0.3 e at most, in perchlorates, where our DFT code's match a calculation with all the electrons."}, "notes": ["A Bader charge is not an oxidation state: in a salt it's usually smaller, and in an alloy it also counts how the atoms share the space.", "Our own script averages the atoms' charges, and gives any maximum of the density on a bond between two like atoms of a non-metal or metalloid to those atoms.", "The remaining notes are on the crystal's structure and ground state.", "In a crystal of molecules, the gap in r²SCAN+rVV10 was typically 35 to 45% narrower than by G₀W₀ in our tests."], "values": {"mean_charges_e": {"Ge": 1.53, "Br": -0.38}, "mean_basin_volumes_Å3": {"Ge": 13.0, "Br": 38.5}}, "structure": {"cell": {"a": 10.042, "b": 6.699, "c": 10.157, "beta": 102.04}, "sites": [["Ge", "4e", 0.248, 0.0759, 0.364], ["Br", "4e", 0.0651, 0.072, 0.1876], ["Br", "4e", 0.1931, 0.5861, 0.0428], ["Br", "4e", 0.3089, 0.1023, 0.9216], ["Br", "4e", 0.4271, 0.5831, 0.8033]], "relaxed_in": "r²SCAN+rVV10", "starting_structure": "a measured one from the Crystallography Open Database"}, "ground_state": {"method": "r²SCAN+rVV10", "program": "our DFT code", "energy_above_hull_meV_per_atom": 0, "magnetic_order": "none"}, "run_times": {"this_property": ["Our DFT code, r²SCAN+rVV10 single point with Bader charges (20 atoms, 54 k-points): 16 s on 16 vCPUs (AMD EPYC)."]}}